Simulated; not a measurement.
{"material": "YZn₃ on 4H-SiC(0001)", "family": "contacts to silicon carbide", "design": {"semiconductor": "4H-SiC", "face": "(0001)", "contact": "YZn3"}, "name": "YZn₃ on 4H-SiC(0001)", "semiconductor": "4H-SiC", "semiconductor_face": "(0001)", "contact": "YZn3", "contact_structure": "relaxed from COD 2106397", "contact_space_group": "Pnma", "spin": "none, so any magnetic order is left out", "terminating_element": null, "segregated_element": null, "method": "Periodic cells of alternating semiconductor and contact, each with two interfaces and its own orientation of the contact, which takes the strain. The learned potential PET-MAD chose each cell's endings and arrangement. Our DFT code then relaxed all but the semiconductor's middle in r²SCAN (PAW, 480 eV). A barrier joins r²SCAN's Fermi level to the bulk's HSE06 band edges through the electrostatic potential in that middle, with spin–orbit coupling in the valence edge. It is the named face's, and the interface energy is the mean of that face's and the opposite one's. The interface energy is against the bulk semiconductor and the strained contact, whose strain energy is the learned potential's, at the chemical potentials given, which are in the middle of any range that is left free, and against the pure element for any added atoms. That with no reservoir has each cell at the potentials that favour it least, of those that the two crystals allow. A relaxation has settled once its forces are under 0.12 eV/Å and the next step promises under 0.03 eV, or once they are under 0.35 eV/Å and two steps have gained under 0.03 eV.", "check_against_measurements": {"summary": "This method failed its comparison with measurements on such contacts. Against 8 published barriers of cleanly laid or reacted contacts on bare 6H-SiC, it was 0.39 eV off (root mean square), and 0.18 eV too high on average. Seven more, on oxygen-covered 3C-SiC, were 0.71 eV too low. Over all 15, the difference between two contacts was 0.51 eV off, which is worse than the 0.41 eV of predicting none, and had the right sign in only 12 of 23 pairs that differ by 0.2 eV or more. Most compounds, and interface energies, are unchecked. The calculated gaps are 0.11 to 0.14 eV under the measured ones in Hara's thesis (Kyoto University). So these values are this method's, and aren't known to be a real contact's.", "properties": {}}, "notes": ["with one cell, the barrier is that of the arrangement found, and another search could give a different one", "on this polar face the barrier is rough, as the potential's slope in the semiconductor's middle is followed in a straight line to the face", "every interface is clean and at 0 K; the search lets the outer 3 to 4 Å of each crystal mix, which for a reactive metal can take up most or all of the contact, as that may be only 11 Å thick", "the search is short and can miss the lowest arrangement, and the barriers have no image lowering or band bending", "the k-mesh is shifted to leave out the zone's centre, so states at a band's very edge aren't sampled; a negative barrier means that the Fermi level lies in the band, and its size is rough", "VASP supplied the band edges' small steps from the k-mesh to the true extrema, and the spin–orbit shift", "the search could add or remove outer atoms, so the element that meets the contact needn't be the one that usually ends this face"], "electron_barrier_eV": 1.17, "hole_barrier_eV": 1.97, "hse06_band_gap_eV": 3.14, "interface_energy_J_per_m2": 1.67, "interface_energy_with_no_reservoir_J_per_m2": 1.91, "values_are": "means over the cells", "cells_without_a_result": 0, "barrier_standard_error_eV": 0.27, "barrier_standard_error_is": "from the 0.27 eV by which such a contact's cells usually scatter", "chemical_potentials_against_the_elements_eV": {"Si": -0.36, "C": -0.36, "Y": -0.83, "Zn": -0.28}, "cells": [{"contact_face": "(001)", "contact_strains_percent": [6.2, -6.4], "area_angstrom2": 57.4, "formula": "C63Si64Y16Zn43", "electron_barrier_eV": 1.17, "hole_barrier_eV": 1.97, "interface_energy_J_per_m2": 1.67, "rough_electron_barrier_at_the_opposite_face_eV": 1.74, "k_mesh": [4, 4, 1], "largest_force_eV_per_angstrom": 0.097, "relaxation_settled": true, "thickest_mixed_layer_angstrom": 0.1, "contact_atoms": 59, "contact_atoms_over_3.6_angstrom_from_the_semiconductors": 45, "structure_from_the_learned_potential": {"lattice_angstrom": [[-1.538, 7.991, 0.0], [-6.152, -5.327, 0.0], [1.809, -2.821, 42.083]], "species": ["Zn", "Zn", "Zn", "Zn", "Y", "Y", "Y", "Y", "Zn", "Si", "Zn", "Zn", "C", "C", "C", "C", "C", "C", "C", "Si", "Si", "Si", "Si", "Si", "Si", "Si", "C", "C", "C", "C", "C", "C", "C", "Si", "Si", "Si", "Si", "Si", "Si", "Si", "C", "C", "C", "C", "C", "C", "C", "Si", "Si", "Si", "Si", "Si", "Si", "Si", "C", "C", "C", "C", "C", "C", "C", "Si", "Si", "Si", "Si", "Si", "Si", "Si", "C", "C", "C", "C", "C", "C", "C", "Si", "Si", "Si", "Si", "Si", "Si", "Si", "C", "C", "C", "C", "C", "C", "C", "Si", "Si", "Si", "Si", "Si", "Si", "Si", "C", "C", "C", "C", "C", "C", "C", "Si", "Si", "Si", "Si", "Si", "Si", "Si", "C", "C", "C", "C", "C", "C", "C", "Si", "Si", "Si", "Si", "Si", "Si", "Si", "C", "C", "C", "C", "C", "C", "C", "Si", "Si", "Si", "Si", "Si", "Si", "Si", "Zn", "Zn", "Zn", "Zn", "Y", "Y", "Y", "Y", "Zn", "Zn", "Zn", "Zn", "Zn", "Zn", "Zn", "Zn", "Zn", "Zn", "Zn", "Zn", "Y", "Y", "Y", "Y", "Zn", "Zn", "Zn", "Zn", "Zn", "Zn", "Zn", "Zn", "Zn", "Zn", "Zn", "Zn", "Y", "Y", "Y", "Y", "Zn", "Zn", "Zn", "Zn", "Zn", "Zn", "Zn", "Zn"], "cartesian_positions_angstrom": [[-7.018, 1.946, -14.668], [-4.153, 4.56, -14.647], [-1.173, 1.216, -14.498], [-4.215, -1.313, -14.486], [-1.09, 4.265, -14.39], [-4.022, 1.633, -13.729], [-1.918, -0.86, -12.37], [-6.346, 3.773, -12.256], [-3.179, 4.214, -12.266], [-1.415, 2.442, -12.27], [-6.792, 0.708, -12.199], [-5.319, -1.386, -12.166], [-4.633, 2.706, -10.516], [-7.693, 2.641, -10.436], [-4.647, -2.638, -10.409], [-3.066, 5.344, -10.404], [-3.048, -0.025, -10.387], [-1.556, 2.644, -10.366], [-6.13, -0.017, -10.358], [-3.123, 1.754, -9.861], [-4.611, 4.467, -9.807], [-6.125, 1.779, -9.8], [-1.534, 4.444, -9.777], [-6.182, -3.559, -9.746], [-4.57, -0.877, -9.756], [-1.518, -0.877, -9.693], [-3.089, 1.78, -7.915], [-4.624, 4.44, -7.896], [-6.143, 1.778, -7.889], [-1.538, 4.433, -7.88], [-6.154, -3.561, -7.865], [-4.613, -0.89, -7.862], [-1.53, -0.895, -7.833], [-3.082, 3.546, -7.265], [-4.606, 0.891, -7.252], [-6.15, 3.546, -7.25], [-1.555, 0.899, -7.248], [-6.152, -1.777, -7.243], [-1.521, 6.207, -7.24], [-3.082, -1.784, -7.236], [-1.542, 0.891, -5.351], [-3.078, 3.551, -5.359], [-6.152, -1.777, -5.347], [-1.532, 6.213, -5.346], [-3.077, -1.78, -5.344], [-4.612, 0.889, -5.352], [-6.151, 3.549, -5.352], [-6.152, -3.553, -4.728], [-1.54, 4.436, -4.728], [-4.614, -0.887, -4.726], [-6.148, 1.774, -4.725], [-1.538, -0.888, -4.729], [-3.078, 1.778, -4.727], [-4.613, 4.436, -4.726], [-6.152, -3.552, -2.836], [-1.538, 4.44, -2.836], [-4.614, -0.888, -2.836], [-6.152, 1.776, -2.836], [-1.538, -0.888, -2.836], [-3.076, 1.776, -2.836], [-4.614, 4.44, -2.836], [-4.614, -2.664, -2.205], [-6.152, 0.0, -2.205], [-3.076, 0.0, -2.205], [-4.614, 2.664, -2.205], [0.0, 0.0, -2.205], [-1.538, 2.664, -2.205], [-3.076, 5.327, -2.205], [-4.614, -2.664, -0.312], [-6.152, 0.0, -0.312], [-3.076, 0.0, -0.312], [-4.614, 2.664, -0.312], [0.0, 0.0, -0.312], [-1.538, 2.664, -0.312], [-3.076, 5.327, -0.312], [-6.152, -3.552, 0.312], [-1.538, 4.44, 0.312], [-4.614, -0.888, 0.312], [-6.152, 1.776, 0.312], [-1.538, -0.888, 0.312], [-3.076, 1.776, 0.312], [-4.614, 4.44, 0.312], [-6.152, -3.552, 2.199], [-1.538, 4.44, 2.199], [-4.614, -0.888, 2.199], [-6.152, 1.776, 2.199], [-1.538, -0.888, 2.199], [-3.076, 1.776, 2.199], [-4.614, 4.44, 2.199], [-1.538, 0.888, 2.83], [-3.076, 3.552, 2.83], [-6.152, -1.776, 2.83], [-1.538, 6.215, 2.83], [-3.076, -1.776, 2.83], [-4.614, 0.888, 2.83], [-6.152, 3.552, 2.83], [-1.532, 0.892, 4.731], [-3.077, 3.556, 4.726], [-6.15, -1.781, 4.729], [-1.534, 6.216, 4.726], [-3.073, -1.772, 4.732], [-4.617, 0.887, 4.734], [-6.152, 3.552, 4.732], [-6.145, -3.554, 5.363], [-1.534, 4.439, 5.34], [-4.617, -0.893, 5.349], [-6.156, 1.778, 5.357], [-1.53, -0.884, 5.345], [-3.076, 1.779, 5.337], [-4.618, 4.442, 5.349], [-3.076, 1.782, 7.221], [-1.529, 4.441, 7.229], [-1.529, -0.884, 7.238], [-4.62, 4.441, 7.246], [-4.62, -0.891, 7.247], [-6.165, 1.784, 7.263], [-6.14, -3.551, 7.279], [-3.07, 5.322, 7.834], [-3.077, 0.004, 7.831], [-1.541, 2.668, 7.851], [-4.612, 2.66, 7.86], [-6.15, 0.007, 7.874], [-4.601, -2.653, 7.912], [-0.014, 0.005, 7.917], [-3.078, -0.004, 9.697], [-3.067, 5.297, 9.712], [-1.542, 2.675, 9.739], [-4.608, 2.637, 9.752], [-6.151, 0.023, 9.783], [-4.583, -2.641, 9.871], [-0.044, 0.008, 9.882], [-1.519, 4.443, 10.365], [-3.054, 1.746, 10.385], [-1.625, -0.96, 10.404], [-4.558, 4.382, 10.411], [-6.165, 1.783, 10.456], [-4.601, -0.795, 10.456], [-6.167, -3.488, 10.458], [-2.707, 5.047, 12.529], [-0.964, 3.019, 12.534], [-5.248, 2.637, 12.548], [-3.613, 0.609, 12.591], [-0.563, 0.128, 12.847], [-4.098, -2.411, 12.849], [-6.182, 0.192, 14.122], [-3.138, 2.818, 14.56], [-3.007, 5.846, 14.964], [-6.09, 3.149, 15.039], [-3.238, -0.17, 15.031], [-6.32, -2.762, 15.084], [-3.864, -2.519, 15.811], [-0.807, 0.162, 15.815], [-1.571, 4.272, 16.522], [-4.72, 1.446, 16.539], [-2.229, 1.809, 17.363], [-5.306, -0.881, 17.334], [-3.989, 3.806, 17.42], [-7.058, 1.189, 17.422], [-2.316, -1.207, 17.921], [-5.398, -3.854, 17.941], [-1.559, 4.136, 19.487], [-4.637, 1.463, 19.496], [-4.771, -1.488, 19.958], [-1.692, 1.179, 19.94], [-4.548, 4.467, 20.1], [-1.47, 7.14, 20.116], [-2.442, -1.067, 20.851], [-5.52, -3.731, 20.863], [-3.109, 2.813, 21.616], [-6.193, 0.152, 21.622], [-2.536, 5.255, 22.343], [-5.617, 2.599, 22.358], [-0.791, 3.243, 22.538], [-3.87, 0.576, 22.529], [-3.987, -2.374, 22.958], [-0.928, 0.281, 22.961], [-3.254, 2.938, 24.577], [-6.294, 0.289, 24.593], [-3.07, 5.868, 24.897], [-6.194, 3.257, 24.91], [-3.324, -0.055, 25.186], [-6.381, -2.733, 25.058], [-3.736, -2.473, 25.912], [-0.89, 0.029, 25.898], [-1.63, 4.156, 26.687], [-4.759, 1.613, 26.737]]}, "structure_relaxed_in_r2scan": {"lattice_angstrom": [[-1.538, 7.991, 0.0], [-6.152, -5.327, 0.0], [1.83, -2.883, 42.079]], "species": ["Zn", "Zn", "Zn", "Zn", "Y", "Y", "Y", "Y", "Zn", "Si", "Zn", "Zn", "C", "C", "C", "C", "C", "C", "C", "Si", "Si", "Si", "Si", "Si", "Si", "Si", "C", "C", "C", "C", "C", "C", "C", "Si", "Si", "Si", "Si", "Si", "Si", "Si", "C", "C", "C", "C", "C", "C", "C", "Si", "Si", "Si", "Si", "Si", "Si", "Si", "C", "C", "C", "C", "C", "C", "C", "Si", "Si", "Si", "Si", "Si", "Si", "Si", "C", "C", "C", "C", "C", "C", "C", "Si", "Si", "Si", "Si", "Si", "Si", "Si", "C", "C", "C", "C", "C", "C", "C", "Si", "Si", "Si", "Si", "Si", "Si", "Si", "C", "C", "C", "C", "C", "C", "C", "Si", "Si", "Si", "Si", "Si", "Si", "Si", "C", "C", "C", "C", "C", "C", "C", "Si", "Si", "Si", "Si", "Si", "Si", "Si", "C", "C", "C", "C", "C", "C", "C", "Si", "Si", "Si", "Si", "Si", "Si", "Si", "Zn", "Zn", "Zn", "Zn", "Y", "Y", "Y", "Y", "Zn", "Zn", "Zn", "Zn", "Zn", "Zn", "Zn", "Zn", "Zn", "Zn", "Zn", "Zn", "Y", "Y", "Y", "Y", "Zn", "Zn", "Zn", "Zn", "Zn", "Zn", "Zn", "Zn", "Zn", "Zn", "Zn", "Zn", "Y", "Y", "Y", "Y", "Zn", "Zn", "Zn", "Zn", "Zn", "Zn", "Zn", "Zn"], "cartesian_positions_angstrom": [[-7.091, 1.924, -14.738], [-4.122, 4.622, -14.704], [-1.146, 1.249, -14.388], [-4.222, -1.309, -14.394], [-1.004, 4.223, -14.416], [-4.004, 1.593, -13.668], [-1.918, -0.893, -12.374], [-6.355, 3.781, -12.242], [-3.179, 4.218, -12.307], [-1.418, 2.526, -12.225], [-6.74, 0.718, -12.213], [-5.314, -1.368, -12.112], [-4.63, 2.697, -10.503], [-7.696, 2.648, -10.433], [-4.646, -2.632, -10.404], [-3.069, 5.339, -10.424], [-3.052, -0.019, -10.386], [-1.546, 2.64, -10.331], [-6.134, -0.017, -10.364], [-3.118, 1.756, -9.841], [-4.607, 4.465, -9.813], [-6.132, 1.781, -9.805], [-1.539, 4.446, -9.775], [-6.176, -3.558, -9.732], [-4.57, -0.869, -9.738], [-1.518, -0.876, -9.699], [-3.091, 1.78, -7.902], [-4.623, 4.441, -7.896], [-6.145, 1.778, -7.888], [-1.54, 4.437, -7.876], [-6.151, -3.561, -7.854], [-4.613, -0.886, -7.853], [-1.532, -0.895, -7.838], [-3.084, 3.547, -7.264], [-4.611, 0.894, -7.247], [-6.147, 3.546, -7.247], [-1.555, 0.896, -7.246], [-6.153, -1.775, -7.244], [-1.524, 6.21, -7.242], [-3.082, -1.783, -7.238], [-1.543, 0.89, -5.348], [-3.079, 3.552, -5.356], [-6.154, -1.777, -5.346], [-1.533, 6.215, -5.346], [-3.076, -1.78, -5.344], [-4.615, 0.889, -5.347], [-6.15, 3.55, -5.349], [-6.152, -3.553, -4.729], [-1.54, 4.438, -4.729], [-4.615, -0.888, -4.728], [-6.15, 1.775, -4.725], [-1.538, -0.888, -4.729], [-3.079, 1.778, -4.728], [-4.614, 4.437, -4.727], [-6.152, -3.552, -2.836], [-1.538, 4.44, -2.836], [-4.614, -0.888, -2.836], [-6.152, 1.776, -2.836], [-1.538, -0.888, -2.836], [-3.076, 1.776, -2.836], [-4.614, 4.44, -2.836], [-4.614, -2.664, -2.205], [-6.152, 0.0, -2.205], [-3.076, 0.0, -2.205], [-4.614, 2.664, -2.205], [0.0, 0.0, -2.205], [-1.538, 2.664, -2.205], [-3.076, 5.327, -2.205], [-4.614, -2.664, -0.312], [-6.152, 0.0, -0.312], [-3.076, 0.0, -0.312], [-4.614, 2.664, -0.312], [0.0, 0.0, -0.312], [-1.538, 2.664, -0.312], [-3.076, 5.327, -0.312], [-6.152, -3.552, 0.312], [-1.538, 4.44, 0.312], [-4.614, -0.888, 0.312], [-6.152, 1.776, 0.312], [-1.538, -0.888, 0.312], [-3.076, 1.776, 0.312], [-4.614, 4.44, 0.312], [-6.152, -3.552, 2.199], [-1.538, 4.44, 2.199], [-4.614, -0.888, 2.199], [-6.152, 1.776, 2.199], [-1.538, -0.888, 2.199], [-3.076, 1.776, 2.199], [-4.614, 4.44, 2.199], [-1.538, 0.888, 2.83], [-3.076, 3.552, 2.83], [-6.152, -1.776, 2.83], [-1.538, 6.215, 2.83], [-3.076, -1.776, 2.83], [-4.614, 0.888, 2.83], [-6.152, 3.552, 2.83], [-1.526, 0.893, 4.728], [-3.07, 3.556, 4.724], [-6.141, -1.779, 4.724], [-1.528, 6.217, 4.722], [-3.067, -1.773, 4.728], [-4.609, 0.887, 4.731], [-6.146, 3.552, 4.727], [-6.136, -3.55, 5.36], [-1.524, 4.44, 5.336], [-4.606, -0.891, 5.353], [-6.146, 1.78, 5.356], [-1.524, -0.884, 5.342], [-3.068, 1.779, 5.341], [-4.612, 4.441, 5.348], [-3.06, 1.779, 7.222], [-1.51, 4.44, 7.215], [-1.514, -0.885, 7.226], [-4.605, 4.438, 7.242], [-4.598, -0.889, 7.25], [-6.142, 1.788, 7.258], [-6.123, -3.545, 7.27], [-3.052, 5.318, 7.816], [-3.052, 0.004, 7.844], [-1.525, 2.668, 7.851], [-4.588, 2.66, 7.879], [-6.134, 0.011, 7.873], [-4.58, -2.652, 7.917], [0.003, 0.009, 7.902], [-3.034, -0.005, 9.72], [-3.04, 5.289, 9.679], [-1.517, 2.669, 9.738], [-4.57, 2.635, 9.781], [-6.132, 0.031, 9.771], [-4.551, -2.638, 9.878], [-0.013, 0.018, 9.832], [-1.498, 4.445, 10.338], [-3.02, 1.741, 10.44], [-1.557, -0.975, 10.391], [-4.515, 4.386, 10.437], [-6.152, 1.803, 10.445], [-4.582, -0.791, 10.444], [-6.132, -3.495, 10.461], [-2.707, 5.286, 12.436], [-1.002, 3.212, 12.531], [-5.617, 2.478, 12.661], [-3.913, 0.567, 12.609], [-0.768, 0.275, 12.888], [-4.197, -2.478, 12.811], [-6.31, 0.209, 14.43], [-3.278, 2.855, 14.381], [-3.143, 5.823, 14.866], [-6.18, 3.183, 14.993], [-3.244, -0.131, 15.105], [-6.399, -2.77, 15.197], [-3.858, -2.58, 15.823], [-0.735, -0.027, 15.865], [-1.737, 4.242, 16.545], [-4.734, 1.524, 16.559], [-2.22, 1.702, 17.246], [-5.322, -0.949, 17.273], [-3.969, 3.72, 17.52], [-6.994, 1.077, 17.592], [-2.25, -1.362, 17.978], [-5.348, -3.985, 17.978], [-1.48, 3.999, 19.536], [-4.561, 1.354, 19.534], [-4.716, -1.563, 19.834], [-1.648, 1.095, 19.817], [-4.552, 4.39, 20.258], [-1.456, 7.065, 20.246], [-2.542, -0.971, 20.915], [-5.638, -3.632, 20.889], [-3.046, 2.712, 21.628], [-6.116, 0.053, 21.642], [-2.577, 5.328, 22.228], [-5.655, 2.661, 22.268], [-0.904, 3.331, 22.726], [-3.934, 0.631, 22.71], [-4.136, -2.291, 22.972], [-1.013, 0.407, 22.997], [-3.387, 3.024, 24.595], [-6.394, 0.401, 24.609], [-3.158, 5.928, 24.727], [-6.295, 3.33, 24.821], [-3.331, -0.011, 25.306], [-6.446, -2.635, 25.217], [-3.673, -2.531, 25.915], [-0.822, -0.1, 25.934], [-1.762, 4.292, 26.681], [-4.769, 1.607, 26.751]]}}], "notes_on_the_results": {"notes": ["the search could add or remove atoms at the chemical potentials given, as if from a reservoir, and the interface energy includes what that gained; had the two crystals been their only source, with pure elements left over, the same cells would give 1.91 J/m², or less if those elements reacted in turn"]}, "run_times": ["structure search with the learned potential PET-MAD (186 atoms): 1,279 s on 16 vCPUs (AMD EPYC).", "r²SCAN relaxation in our DFT code (186 atoms): 198 s on 16 vCPUs (AMD EPYC).", "r²SCAN single point in our DFT code (186 atoms): 573 s on 16 vCPUs (AMD EPYC)."]}